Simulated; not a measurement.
{"formula": "La2Pt3AlGe4", "space_group": "P-4m2", "property": "relaxed structure and formation energy", "method": {"name": "r²SCAN", "program": "our DFT code", "known_error": "On alloys and other crystals with few anions or none in our tests, it missed measured formation enthalpies by 0.05 eV per atom and volumes by 1.5% on average. Its competing phases and elements may have used any of our builds. Put on one zero, their energies agreed within 0.13 meV per atom in nine of ten, but about one magnetic run in fifty ended in another state."}, "notes": ["A learned potential took the relaxation's first steps, and DFT finished it. No distortion of lower symmetry was looked for, except any that an order of spins or orbitals brings, so the crystal may be unstable against one.", "The values with spin–orbit coupling rest on a further run, with no atom moved. All the others leave it out. In our tests on six compounds, our DFT code and VASP differed by 0.01 eV per atom on average in the coupling's effect on the formation energy.", "The hull is built from a list of measured and predicted phases of these elements, in the same method. Most of those were relaxed by a learned potential and then loosely by DFT, which in a few left the potential's cell as it was.", "In our tests the cohesive energies of 22 transition metals missed by 0.4 eV per atom on average, and a compound carries its elements' errors in proportion.", "The states at the Fermi level are averaged over about 0.1 eV.", "A label such as Pt1 counts that element's sites, in the structure's order.", "The formation energy is relative to double hcp La, fcc Pt, fcc Al and diamond Ge.", "Our list of phases has no other structure of this formula, so none was compared."], "structure": {"cell": {"a": 4.312, "c": 10.526}, "sites": [["La", "2g", 0, 0.5, 0.2564], ["Pt", "1a", 0, 0, 0], ["Pt", "2g", 0, 0.5, 0.6227], ["Al", "1b", 0.5, 0.5, 0], ["Ge", "1c", 0.5, 0.5, 0.5], ["Ge", "1d", 0, 0, 0.5], ["Ge", "2g", 0, 0.5, 0.8595]], "relaxed_in": "r²SCAN", "before_relaxation": {"source": "a calculated one from the Alexandria database", "space_group": "P-4m2", "cell": {"a": 4.315, "c": 10.679}, "sites": [["La", "2g", 0, 0.5, 0.2548], ["Pt", "1a", 0, 0, 0], ["Pt", "2g", 0, 0.5, 0.6265], ["Al", "1b", 0.5, 0.5, 0], ["Ge", "1c", 0.5, 0.5, 0.5], ["Ge", "1d", 0, 0, 0.5], ["Ge", "2g", 0, 0.5, 0.8599]]}}, "values": {"formation_energy_eV_per_atom": -0.972, "energy_above_hull_meV_per_atom": 59, "cohesive_energy_eV_per_atom": 5.37, "band_gap_eV": 0.0, "states_at_fermi_level_per_eV_per_atom": 0.34, "unenhanced_sommerfeld_coefficient_mJ_per_K2_per_mol_of_atoms": 0.79, "density_g_per_cm3": 10.02, "volume_Å3_per_atom": 19.57, "magnetic_order": "none", "formation_energy_with_spin_orbit_eV_per_atom": -0.961, "band_gap_with_spin_orbit_eV": 0.0, "states_at_fermi_level_with_spin_orbit_per_eV_per_atom": 0.33, "dimensions_of_bonding": 3, "is_polar": false, "nearest_neighbours_Å": {"Pt–Ge": 2.49, "Al–Ge": 2.61, "La–Ge": 3.28}, "neighbours": {"La": "8 Ge (4 at 3.28 and 4 at 3.35 Å), 6 Pt (4 at 3.30 and 2 at 3.45 Å) and 2 Al at 3.45 Å", "Pt1": "4 Ge at 2.61 Å, 4 Al at 3.05 Å and 4 La at 3.45 Å", "Pt2": "5 Ge (1 at 2.49 and 4 at 2.51 Å) and 4 La at 3.30 Å", "Al": "4 Ge at 2.61 Å, 4 Pt at 3.05 Å and 4 La at 3.45 Å", "Ge1 and Ge2": "4 Pt at 2.51 Å, 4 Ge at 3.05 Å and 4 La at 3.35 Å", "Ge3": "3 Pt (1 at 2.49 and 2 at 2.61 Å), 2 Al at 2.61 Å and 4 La at 3.28 Å"}, "shortest_distances_of_other_pairs_Å": {"Pt–Pt": 4.0}, "lowest_mixture_of_other_formulas": [{"formula": "LaPtGe2", "space_group": "Cmcm", "share_of_atoms": 0.8, "formation_energy_eV_per_atom": -1.011, "structure_is_by_analogy": true}, {"formula": "PtAl", "space_group": "P2_13", "share_of_atoms": 0.2, "formation_energy_eV_per_atom": -1.11, "structure_is_from": "the Materials Project"}], "energy_above_that_mixture_meV_per_atom": 59}, "notes_on_the_results": {"notes": ["No lower state came from starting with parallel spins."]}, "run_times": {"relaxation_and_ground_state": ["The learned potential PET-MAD, first guess at the structure, which DFT may not use (10 atoms): 17 s on 4 vCPUs (AMD EPYC).", "Our DFT code, r²SCAN single point, 5 runs (10 atoms): from 7 s (192 k-points, light settings) to 17 s (192 k-points, spin-polarised, light settings) on 4 vCPUs (AMD EPYC), summing to 58 s.", "Our DFT code, r²SCAN relaxation (10 atoms, 196 k-points, 4 steps): 20 s on 4 vCPUs (AMD EPYC).", "Our DFT code, r²SCAN single point with band energies (10 atoms, 256 k-points, bands at 115 k-points): 13 s on 16 vCPUs (AMD EPYC).", "Our DFT code, r²SCAN single point with density of states (10 atoms, 147 k-points, 1,176-point k-mesh for the density of states): 10 s on 16 vCPUs (AMD EPYC).", "Our DFT code, r²SCAN+SOC single point with density of states (10 atoms, 147 k-points, 1,176-point k-mesh for the density of states): 41 s on 16 vCPUs (AMD EPYC).", "Together these used 23 vCPU-minutes."]}}